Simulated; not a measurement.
{"material": "amorphous SiO₂/largely crystalline HfO₂ with an oxide layer of 75% Sr and 25% Lu", "family": "dipole layers between amorphous silica and largely crystalline hafnia", "design": {"dopant": "Sr", "codopant": "Lu", "share": 25}, "added_cations_1e14_per_cm2": {"Lu": 1.81, "Sr": 5.44}, "method": "Learned potentials made this structure. NEP89 quenched the two films, and PET-MAD relaxed them, and then, with every mass set to 25 u, melted the middle of the stack at 5000 K, held it at 3200 K for 4.5 ps, cooled it to 1400 K in 9 ps and then to 100 K, and relaxed it. r²SCAN at 500 eV (PAW, Γ point, dipole correction) then relaxed it for up to 12 steps, towards 0.12 eV/Å. Atoms tagged 0 stayed where the potentials put them, and those tagged 2 moved as one body. The undoped stacks' and crystalline oxides' values were calculated beforehand in the DFT code, with the same PAW files. A threshold shift is the vacuum step of a blank, which is the same stack with a layer of HfO₂, less this stack's.", "check_against_measurements": "This method missed its check: for six elements, differences between mean shifts were 0.32 V off, where 0.25 was allowed and predicting no change gives 0.44. That supports a large change's direction, and not its size. The other quantities are unchecked. No measured shift was compared for Lu. Measured with Sr alone, in other stacks: the most negative of five caps of unknown dose (Kirsch et al., Applied Physics Letters, 2008), whose shifts were 0.25 to 0.6 V in size (Sivasubramani et al., VLSI Symposium 2007).", "limits": "There is no silicon channel, gate metal or fixed charge, and the layer was put at the interface by hand. The potentials have no explicit long-range electrostatics. PET-MAD's energies favour large dipoles more than r²SCAN's do, so it probably exaggerates differences between layers. The slab's free faces can set its gap. The melt's height is fixed by an assumed volume for each oxide, which the added thickness mostly repeats.", "note": "This is one small glass. Its step scatters from glass to glass by 0.6 to 1.2 V, depending on the layer, so only the mean of many is a prediction. A state's shares are as the DFT code divides it among the atoms, and another division would give other shares.", "zero_of_the_shifts": "The blank only adds HfO₂ to HfO₂, which should shift nothing, yet its vacuum step lies 0.26 ± 0.05 V from that of the stack with no layer, for an unknown cause. So the zero of these shifts is unsure by about that much, and those from the blank were mostly more negative than the measured ones.", "threshold_shift_of_all_cells_V": {"mean": -1.041, "standard_error": 0.085, "cells": 128, "mean_from_the_stack_with_no_layer": -0.776}, "r2SCAN": {"vacuum_step_hafnia_less_silica_eV": -1.515, "slab_gap_eV": 3.827, "highest_filled_state_shares": {"Si": 0.04, "O": 0.87, "Hf": 0.0, "Sr": 0.0, "Lu": 0.09}, "lowest_empty_state_shares": {"Si": 0.03, "O": 0.49, "Hf": 0.01, "Sr": 0.33, "Lu": 0.14}, "threshold_shift_V": -0.028, "largest_force_left_eV_per_angstrom": 0.117, "dopants": {"Lu": {"effective_coordination_number": 4.24, "oxygen_bond_angstrom": 2.135, "share_of_its_oxygens_on_Si": 0.89, "share_of_its_oxygens_on_Hf": 0.22}, "Sr": {"effective_coordination_number": 4.88, "oxygen_bond_angstrom": 2.507, "share_of_its_oxygens_on_Si": 0.68, "share_of_its_oxygens_on_Hf": 0.6}}, "Si_O_Si_bridges": 39, "oxygens_on_one_Si": 18, "O_O_bonds": 0}, "structure_from_the_learned_potentials": {"cell_angstrom": [10.5, 10.5, 29.0], "elements": "Si O Si Si Si O O O O Si O O Si O O O O O Si O O Si O O Si Si O Si O Si O O O O Si O O Si O Si O O O Si Si O Si Si Si O Si O O O Si O O O O O O O O Si O O O O O Si O O Hf O Hf O O O O O O Hf O O O Hf Hf O Hf O O Hf Hf Hf O O Hf O Hf O O Hf Hf Hf O Hf O O O Hf O O Hf Hf Hf O O O O O O Hf O O Hf O O O O O O O O O O Hf O O Hf Hf O O O O O O O O Sr Sr Lu O O O Sr Sr Lu O Sr O Sr", "tags": "00001001110001000001110011011001110110111000011011000011100110111100100022121212221221212222211121112112212222112212212112211122222111111211111111111111111111111", "positions_angstrom": [[8.664, 9.329, 6.23], [10.185, 8.838, 6.169], [7.684, 6.596, 6.083], [7.259, 2.282, 8.509], [0.029, 7.872, 12.329], [2.057, 10.131, 6.151], [5.978, 1.662, 7.715], [2.968, 5.801, 11.736], [5.187, 7.297, 11.699], [2.767, 2.374, 9.119], [9.453, 3.037, 5.236], [3.985, 9.291, 7.626], [4.941, 5.082, 6.256], [10.246, 0.117, 9.509], [10.035, 4.465, 7.485], [1.264, 8.725, 8.214], [8.048, 9.364, 7.75], [1.68, 3.224, 8.282], [7.469, 8.053, 8.549], [2.025, 9.813, 10.568], [3.65, 7.302, 9.578], [2.23, 9.913, 12.164], [6.226, 5.941, 5.74], [8.746, 0.332, 5.619], [5.249, 4.312, 9.103], [4.09, 6.354, 10.844], [8.416, 2.32, 7.393], [9.256, 1.091, 10.426], [4.207, 3.122, 9.228], [5.539, 1.998, 6.169], [4.389, 0.881, 5.899], [7.242, 9.576, 15.439], [0.106, 8.178, 10.7], [7.741, 1.327, 9.728], [3.386, 0.126, 6.94], [2.411, 2.167, 10.685], [0.489, 5.038, 9.868], [2.026, 5.938, 6.103], [8.999, 0.236, 11.767], [5.064, 8.95, 11.767], [6.762, 3.686, 9.167], [6.88, 1.986, 5.246], [7.811, 8.13, 5.481], [4.512, 8.522, 8.927], [0.859, 4.606, 8.399], [9.669, 2.571, 10.826], [2.489, 2.433, 12.328], [1.22, 8.806, 6.593], [3.702, 7.099, 16.385], [5.225, 5.208, 10.441], [9.922, 4.499, 5.856], [8.8, 5.603, 5.46], [1.813, 5.718, 7.704], [5.887, 7.891, 8.408], [8.089, 0.378, 16.042], [1.338, 3.466, 12.799], [6.442, 9.084, 12.602], [4.932, 5.23, 7.859], [3.539, 5.602, 5.637], [2.04, 0.868, 12.866], [3.748, 9.445, 12.57], [0.9, 5.006, 5.34], [4.931, 9.477, 10.233], [0.723, 9.302, 9.676], [7.938, 7.996, 10.043], [6.744, 1.326, 13.354], [4.967, 3.49, 5.945], [1.839, 7.519, 5.85], [1.144, 8.967, 12.973], [8.409, 1.913, 5.822], [7.998, 6.759, 7.697], [3.024, 1.074, 8.184], [6.248, 5.246, 22.238], [7.36, 3.497, 21.948], [4.705, 0.124, 19.665], [10.081, 10.494, 21.75], [0.717, 1.677, 20.02], [7.69, 1.748, 23.762], [9.25, 0.453, 14.896], [4.882, 1.744, 23.714], [10.08, 3.49, 21.746], [3.584, 10.494, 23.337], [9.0, 8.197, 12.914], [2.112, 10.493, 21.945], [7.362, 10.499, 21.948], [2.03, 5.17, 18.437], [0.996, 1.744, 22.227], [3.492, 5.13, 19.913], [0.998, 8.744, 22.23], [2.44, 8.745, 23.76], [2.439, 1.746, 23.753], [8.836, 3.494, 23.335], [0.998, 5.243, 22.228], [7.211, 1.798, 18.325], [4.432, 6.894, 14.963], [2.741, 7.252, 19.122], [6.249, 8.748, 22.236], [5.588, 8.703, 20.025], [9.899, 7.034, 19.677], [8.745, 5.364, 19.651], [4.832, 10.497, 21.754], [4.574, 6.9, 19.666], [9.919, 3.413, 19.582], [8.835, 10.496, 23.337], [7.692, 5.245, 23.764], [1.746, 8.702, 18.204], [10.134, 1.745, 23.706], [4.882, 5.245, 23.713], [2.11, 6.994, 21.946], [6.246, 1.747, 22.237], [5.799, 0.301, 18.039], [6.029, 1.821, 20.114], [3.584, 6.993, 23.338], [3.582, 3.494, 23.337], [9.851, 10.455, 19.519], [10.079, 6.993, 21.746], [4.882, 8.744, 23.71], [4.874, 7.154, 17.591], [2.439, 5.244, 23.759], [0.725, 8.81, 20.096], [3.497, 1.799, 19.813], [8.838, 6.994, 23.338], [7.692, 8.75, 23.764], [8.523, 0.154, 17.61], [4.601, 3.474, 19.578], [0.627, 10.456, 17.884], [4.831, 6.994, 21.753], [10.134, 5.242, 23.703], [4.831, 3.494, 21.755], [2.111, 3.496, 21.942], [10.134, 8.739, 23.706], [8.702, 1.626, 19.76], [8.748, 8.68, 19.514], [8.535, 3.428, 18.031], [2.688, 1.36, 16.388], [7.938, 10.344, 13.329], [0.789, 3.465, 18.124], [7.36, 6.998, 21.953], [2.131, 1.743, 18.246], [7.324, 5.007, 18.286], [2.695, 5.824, 16.607], [6.026, 5.37, 19.911], [5.958, 3.464, 18.034], [0.726, 5.216, 20.1], [3.24, 3.519, 18.056], [3.921, 2.771, 12.992], [3.058, 10.109, 18.752], [8.112, 5.116, 12.088], [1.152, 0.014, 15.255], [4.894, 1.588, 15.185], [7.536, 7.081, 11.74], [7.547, 6.41, 16.987], [7.165, 1.694, 16.191], [0.368, 6.372, 12.753], [6.649, 3.153, 11.847], [6.749, 7.202, 14.948], [10.252, 4.457, 11.649], [2.706, 8.433, 16.406], [6.973, 8.668, 17.925], [0.454, 7.006, 18.018], [2.432, 5.416, 13.925]]}, "structure_after_r2SCAN": {"cell_angstrom": [10.5, 10.5, 29.0], "elements": "Si O Si Si Si O O O O Si O O Si O O O O O Si O O Si O O Si Si O Si O Si O O O O Si O O Si O Si O O O Si Si O Si Si Si O Si O O O Si O O O O O O O O Si O O O O O Si O O Hf O Hf O O O O O O Hf O O O Hf Hf O Hf O O Hf Hf Hf O O Hf O Hf O O Hf Hf Hf O Hf O O O Hf O O Hf Hf Hf O O O O O O Hf O O Hf O O O O O O O O O O Hf O O Hf Hf O O O O O O O O Sr Sr Lu O O O Sr Sr Lu O Sr O Sr", "tags": "00001001110001000001110011011001110110111000011011000011100110111100100022121212221221212222211121112112212222112212212112211122222111111211111111111111111111111", "positions_angstrom": [[8.664, 9.329, 6.23], [10.185, 8.838, 6.169], [7.684, 6.596, 6.083], [7.259, 2.282, 8.509], [-0.045, 7.918, 12.271], [2.057, 10.131, 6.151], [5.978, 1.662, 7.715], [2.906, 5.728, 11.673], [5.094, 7.273, 11.725], [2.769, 2.378, 9.106], [9.453, 3.037, 5.236], [3.985, 9.291, 7.626], [4.941, 5.082, 6.256], [10.246, 0.138, 9.433], [10.035, 4.465, 7.485], [1.264, 8.725, 8.214], [8.048, 9.364, 7.75], [1.68, 3.224, 8.282], [7.469, 8.053, 8.549], [2.009, 9.834, 10.541], [3.637, 7.307, 9.569], [2.189, 9.926, 12.136], [6.226, 5.941, 5.74], [8.746, 0.332, 5.619], [5.248, 4.316, 9.098], [4.035, 6.33, 10.825], [8.416, 2.32, 7.393], [9.277, 1.119, 10.361], [4.213, 3.122, 9.243], [5.539, 1.998, 6.169], [4.389, 0.881, 5.899], [6.971, 9.843, 15.306], [0.065, 8.215, 10.653], [7.734, 1.318, 9.718], [3.386, 0.126, 6.94], [2.389, 2.163, 10.657], [0.478, 5.068, 9.854], [2.026, 5.938, 6.103], [9.084, 0.298, 11.736], [5.005, 8.928, 11.763], [6.757, 3.689, 9.158], [6.88, 1.986, 5.246], [7.811, 8.13, 5.481], [4.512, 8.522, 8.927], [0.859, 4.606, 8.399], [9.729, 2.601, 10.674], [2.442, 2.463, 12.277], [1.22, 8.806, 6.593], [3.338, 7.467, 16.161], [5.214, 5.225, 10.429], [9.922, 4.499, 5.856], [8.8, 5.603, 5.46], [1.813, 5.718, 7.704], [5.887, 7.891, 8.408], [7.812, 0.672, 15.845], [1.265, 3.451, 12.769], [6.383, 9.03, 12.6], [4.932, 5.23, 7.859], [3.539, 5.602, 5.637], [2.03, 0.893, 12.831], [3.707, 9.47, 12.556], [0.9, 5.006, 5.34], [4.922, 9.469, 10.236], [0.708, 9.327, 9.646], [7.919, 8.002, 10.05], [6.593, 1.258, 13.111], [4.967, 3.49, 5.945], [1.839, 7.519, 5.85], [1.074, 9.005, 12.926], [8.409, 1.913, 5.822], [7.998, 6.759, 7.697], [3.024, 1.074, 8.184], [5.884, 5.606, 21.993], [6.996, 3.856, 21.703], [4.362, 0.476, 19.414], [9.717, 10.854, 21.505], [0.365, 2.031, 19.781], [7.326, 2.107, 23.517], [9.025, 0.657, 14.763], [4.517, 2.104, 23.469], [9.716, 3.849, 21.501], [3.22, 10.854, 23.092], [8.93, 8.246, 12.846], [1.748, 10.853, 21.7], [6.997, 10.859, 21.703], [1.682, 5.525, 18.222], [0.632, 2.104, 21.982], [3.156, 5.488, 19.67], [0.634, 9.104, 21.984], [2.075, 9.105, 23.514], [2.075, 2.106, 23.508], [8.472, 3.854, 23.09], [0.634, 5.602, 21.983], [6.872, 2.16, 18.072], [4.05, 7.207, 14.743], [2.402, 7.606, 18.893], [5.885, 9.108, 21.991], [5.248, 9.065, 19.786], [9.536, 7.385, 19.44], [8.399, 5.697, 19.458], [4.468, 10.857, 21.509], [4.229, 7.26, 19.429], [9.574, 3.764, 19.34], [8.471, 10.856, 23.092], [7.328, 5.605, 23.519], [1.382, 9.05, 17.99], [9.769, 2.105, 23.461], [4.518, 5.605, 23.467], [1.746, 7.354, 21.701], [5.881, 2.107, 21.992], [5.425, 0.669, 17.753], [5.686, 2.169, 19.856], [3.22, 7.353, 23.093], [3.218, 3.854, 23.092], [9.502, 10.82, 19.29], [9.715, 7.353, 21.501], [4.518, 9.104, 23.464], [4.536, 7.545, 17.336], [2.075, 5.604, 23.513], [0.373, 9.155, 19.854], [3.156, 2.15, 19.567], [8.474, 7.354, 23.092], [7.328, 9.11, 23.518], [8.185, 0.494, 17.432], [4.254, 3.828, 19.327], [0.283, 10.808, 17.653], [4.467, 7.354, 21.508], [9.77, 5.602, 23.458], [4.467, 3.854, 21.509], [1.747, 3.856, 21.696], [9.77, 9.099, 23.46], [8.346, 1.989, 19.527], [8.402, 9.035, 19.309], [8.199, 3.783, 17.791], [2.404, 1.647, 16.199], [7.872, 10.369, 13.178], [0.439, 3.819, 17.883], [6.996, 7.358, 21.708], [1.795, 2.088, 18.014], [6.989, 5.351, 18.094], [2.351, 6.187, 16.409], [5.675, 5.727, 19.682], [5.624, 3.824, 17.79], [0.376, 5.575, 19.861], [2.889, 3.876, 17.82], [3.88, 2.811, 12.919], [2.703, 10.437, 18.561], [8.034, 5.069, 12.026], [0.909, 0.262, 15.048], [4.649, 1.514, 14.999], [7.473, 7.03, 11.713], [7.246, 6.783, 16.858], [6.902, 2.005, 15.925], [0.276, 6.41, 12.681], [6.424, 3.188, 11.83], [6.341, 7.48, 14.828], [10.175, 4.46, 11.608], [2.367, 8.807, 16.188], [6.644, 9.023, 17.734], [0.1, 7.356, 17.782], [2.27, 5.474, 13.873]]}, "run_times": ["melt and quench of 2 cells with the learned potential PET-MAD, 64 runs (161 atoms): 2,335 to 5,266 s each on 4 vCPUs (AMD EPYC, Intel Xeon).", "r²SCAN relaxation, 128 runs (161 atoms): 110 to 1,275 s each on 16 vCPUs (AMD EPYC, Intel Xeon).", "HSE06 single point, 4 runs (161 atoms): 382 to 676 s each on 16 vCPUs (AMD EPYC)."]}